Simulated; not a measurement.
{"formula": "CsBO2", "space_group": "R-3c", "property": "electronic permittivity and Born charges", "method": {"name": "HSE06 perturbation theory, with the ions held, on the structure from r²SCAN", "program": "dft", "known_error": "In our tests of HSE06 on 19 crystals without moments, the electronic permittivity was typically 2% from the measured one, and at worst 35% too low."}, "notes": ["The indices and the reflectance, at normal incidence, hold well below the gap and above the vibrations, and the polarisability is by Clausius and Mossotti's relation. A single permittivity is a mean over directions, and the single index and the reflectance follow from the mean electronic permittivity. The principal indices are listed lowest first, and the birefringence is their spread.", "Tensors have x along a and y in the plane of a and b, and a Born tensor is that of the atom at its site's listed position, with a row for each direction of the field. An element's sites are numbered in the structure's order.", "The structure's stability wasn't tested in HSE06.", "The remaining notes are on the crystal's structure and ground state.", "The gap in r²SCAN is typically 20 to 30% too narrow, by our tests."], "structure": {"cell": {"a": 13.704, "c": 8.364}, "sites": [["Cs", "18e", 0.4407, 0, 0.25], ["B", "18e", 0.1056, 0, 0.25], ["O", "18e", 0.2017, 0, 0.25], ["O", "18e", 0.8992, 0, 0.25]], "relaxed_in": "r²SCAN", "starting_structure": "a measured one from the Crystallography Open Database"}, "values": {"electronic_permittivity": 2.43, "refractive_index": 1.56, "principal_refractive_indices": [1.501, 1.589, 1.589], "birefringence": 0.088, "reflectance_below_the_gap": 0.048, "electronic_polarisability_Å3_per_formula_unit": 5.83, "electronic_permittivity_tensor": [[2.52, 0, 0], [0, 2.52, 0], [0, 0, 2.25]], "born_charges_e": [{"site": "Cs", "mean": 1.34, "tensor": [[1.3, 0, 0], [0, 1.39, -0.11], [0, -0.13, 1.31]]}, {"site": "B", "mean": 1.99, "tensor": [[3.07, 0, 0], [0, 2.37, 0.03], [0, 0.01, 0.52]]}, {"site": "O1", "mean": -1.73, "tensor": [[-2.42, 0, 0], [0, -1.5, -0.12], [0, -0.11, -1.25]]}, {"site": "O2", "mean": -1.6, "tensor": [[-1.49, 0, 0], [0, -2.72, -0.07], [0, -0.07, -0.58]]}]}, "ground_state": {"method": "r²SCAN", "program": "dft", "energy_above_hull_meV_per_atom": 0, "magnetic_order": "none"}, "run_times": {"this_property": ["HSE06 single point (24 atoms, 2×2×2 k-mesh): 12 s on 16 vCPUs (AMD EPYC).", "HSE06 DFPT permittivity and Born charges with their ground state (24 atoms, 2×2×2 k-mesh, further k-points of its own for the field's response): 48 s on 16 vCPUs (AMD EPYC).", "Together these used 16 vCPU-minutes."]}}